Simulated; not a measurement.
{"formula": "BiSb3O9", "space_group": "P2_1/m", "property": "orbital make-up of the electronic states", "method": {"name": "r²SCAN, with Löwdin's projections of the states", "program": "our DFT code", "known_error": "In our tests on 61 crystals, our DFT code and VASP agreed within 0.05 eV on a centre and 1 point on a share nine times in ten, but another choice of orbitals often changes a share by 10 to 60% of itself, and typically moves a centre by 0.1 eV, or by 0.3 for an early metal's d and 0.7 for a metal's p."}, "notes": ["Our DFT code projects the states on free atoms' orbitals, made orthogonal by Löwdin's method, and our own script averages over energy, so counts and shares are approximate.", "A shell's centre is the mean energy of the middle 80% of its filled states, over all its element's atoms, and its marks are the means around their 10% and 90% points. Its count includes its share of the bonds, so a formally empty shell has one too.", "What a shell has below the lowest energy that is counted, as in the 2s bands of N, O and F, is left out, so its count can be short.", "Energies are from the valence-band top, and states are counted down to −12 eV, or −17 for Bi 6s and Sb 5s. A shell may have gaps between its marks, so its centre is a mean and needn't be a level. Weight in a distant band can pull a mark far out, and the centre too.", "The shares of the highest filled and the lowest empty state are means over any states that are degenerate with them. Those within 0.3 eV can differ, since a flatter band nearby can outweigh that state.", "The rest of the states lies in shells that aren't named, such as most elements' outer s, or in no orbital, as between the atoms.", "These states are calculated without spin–orbit coupling, which would split Bi 6p and Sb 5p."], "values": {"filled_shells": {"Bi 6s": {"electrons_per_atom": 1.9, "centre_eV": -8.18, "lower_mark_eV": -10.1, "upper_mark_eV": -0.8}, "Bi 6p": {"electrons_per_atom": 1.2, "centre_eV": -4.12, "lower_mark_eV": -5.9, "upper_mark_eV": -2.4}, "Sb 5s": {"electrons_per_atom": 0.7, "centre_eV": -8.56, "lower_mark_eV": -10.2, "upper_mark_eV": -5.1}, "Sb 5p": {"electrons_per_atom": 1.1, "centre_eV": -5.05, "lower_mark_eV": -7.4, "upper_mark_eV": -2.6}, "O 2p": {"electrons_per_atom": 5.0, "centre_eV": -2.7, "lower_mark_eV": -6.7, "upper_mark_eV": -0.6}}, "shares_within_0.3_eV_of_the_valence_band_top_percent": {"O 2p": 96, "Bi 6s": 1, "Sb 5p": 1, "the rest": 2}, "shares_within_0.3_eV_of_the_conduction_band_bottom_percent": {"Sb 5s": 38, "O 2p": 37, "Bi 6p": 6, "Sb 5p": 3, "Bi 6s": 2, "the rest": 15}, "shares_of_the_highest_filled_state_percent": {"O 2p": 94, "Bi 6s": 3, "the rest": 2}, "shares_of_the_lowest_empty_state_percent": {"Sb 5s": 38, "O 2p": 38, "Bi 6p": 5, "Bi 6s": 2, "Sb 5p": 2, "the rest": 14}}, "structure": {"cell": {"a": 5.456, "b": 7.516, "c": 8.077, "beta": 93.85}, "sites": [["Bi", "2e", 0.0461, 0.25, 0.4316], ["Sb", "2a", 0, 0, 0], ["Sb", "4f", 0.4704, 0.0052, 0.6993], ["O", "2e", 0.1052, 0.25, 0.9909], ["O", "2e", 0.3519, 0.25, 0.6628], ["O", "2e", 0.4204, 0.25, 0.3072], ["O", "4f", 0.1514, 0.5555, 0.7826], ["O", "4f", 0.272, 0.5352, 0.4717], ["O", "4f", 0.3161, 0.5615, 0.1155]], "relaxed_in": "r²SCAN", "starting_structure": "a calculated one from the Alexandria database"}, "ground_state": {"method": "r²SCAN", "program": "our DFT code", "energy_above_hull_meV_per_atom": 2, "magnetic_order": "none"}, "notes_on_the_results": {"notes": ["The remaining notes are on the crystal's structure and ground state.", "Without spin–orbit coupling, a wide gap in r²SCAN of an oxide of Bi is typically within about 10% of the measured edge of absorption."]}, "run_times": {"this_property": ["Our DFT code, r²SCAN single point with density of states (26 atoms, 60 k-points, 560-point k-mesh for the density of states): 64 s on 16 vCPUs (AMD EPYC)."]}}